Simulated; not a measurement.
{"formula": "Rb2CaBe2Se4", "space_group": "C2/m", "property": "Bader charges", "method": {"name": "r²SCAN+rVV10, with Bader's analysis of the density", "program": "our DFT code", "known_error": "In our tests on over 100 crystals, our DFT code's and VASP's mean charges of an element differed by 0.01 e in the median, and by about 0.3 e at most, in perchlorates, where our DFT code's match a calculation with all the electrons."}, "notes": ["Sites are numbered by element in the order of the structure's list, and are given only where an element's atoms differ by 0.05 e or more.", "A Bader charge is not an oxidation state: in a salt it's usually smaller, and in an alloy it also counts how the atoms share the space.", "Our own script averages the atoms' charges, and gives any maximum of the density on a bond between two like atoms of a non-metal or metalloid to those atoms.", "The remaining notes are on the crystal's structure and ground state.", "The gap in r²SCAN+rVV10 is typically 20 to 30% too narrow, by our tests."], "values": {"mean_charges_e": {"Rb": 0.79, "Ca": 1.47, "Be": 1.63, "Se": -1.58}, "charges_of_unlike_sites_e": {"Se1": -1.62, "Se2": -1.54}, "mean_basin_volumes_Å3": {"Rb": 27.9, "Ca": 13.3, "Be": 2.6, "Se": 38.3}}, "structure": {"cell": {"a": 15.325, "b": 3.958, "c": 8.004, "beta": 110.07}, "sites": [["Rb", "4i", 0.1291, 0, 0.5362], ["Ca", "2a", 0, 0, 0], ["Be", "4i", 0.3256, 0, 0.0322], ["Se", "4i", 0.2076, 0, 0.1472], ["Se", "4i", 0.4655, 0, 0.2285]], "relaxed_in": "r²SCAN+rVV10", "starting_structure": "a calculated one from the Alexandria database"}, "ground_state": {"method": "r²SCAN+rVV10", "program": "our DFT code", "energy_above_hull_meV_per_atom": 35, "magnetic_order": "none"}, "run_times": {"this_property": ["Our DFT code, r²SCAN+rVV10 single point with Bader charges (9 atoms, 200 k-points): 14 s on 16 vCPUs (Intel Xeon)."]}}